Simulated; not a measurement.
{"formula": "AlAs", "space_group": "P4_2/mnm", "property": "dielectric response", "method": {"name": "r²SCAN perturbation theory, at 0 K", "program": "dft", "known_error": "In our tests against measurements, in r²SCAN, electronic permittivities of main-group and closed-shell compounds were typically 4% too high (65 crystals), and static ones under 20 were 4% off (85, mostly measured at room temperature)."}, "notes": ["The indices and the reflectance, at normal incidence, hold well below the gap and above the vibrations, and the polarisability is by Clausius and Mossotti's relation. A single permittivity is a mean over directions, and the single index and the reflectance follow from the mean electronic permittivity. The principal indices are listed lowest first, and the birefringence is their spread.", "Tensors have x along a and y in the plane of a and b, and a Born tensor is that of the atom at its site's listed position, with a row for each direction of the field.", "The listed frequencies are harmonic, at Γ and transverse, with each degenerate set given once. Stability away from Γ wasn't calculated.", "The remaining notes are on the crystal's structure and ground state.", "The gap in r²SCAN is typically 20 to 30% too narrow, by our tests."], "caution": "Some of these results are doubtful; see the notes after them.", "values": {"static_permittivity": 9.95, "electronic_permittivity": 7.9, "ionic_permittivity": 2.05, "refractive_index": 2.81, "principal_refractive_indices": [2.775, 2.829, 2.829], "birefringence": 0.054, "reflectance_below_the_gap": 0.226, "electronic_polarisability_Å3_per_formula_unit": 7.98, "static_permittivity_tensor": [[10.3, 0, 0], [0, 10.3, 0], [0, 0, 9.28]], "electronic_permittivity_tensor": [[8.0, 0, 0], [0, 8.0, 0], [0, 0, 7.7]], "born_charges_e": [{"site": "Al", "mean": 2.18, "tensor": [[2.22, 0.45, 0], [0.45, 2.22, 0], [0, 0, 2.09]]}, {"site": "As", "mean": -2.18, "tensor": [[-2.22, 0.38, 0], [0.38, -2.22, 0], [0, 0, -2.09]]}], "infrared_active_frequencies_cm-1": [176, 336, 359, 378], "permittivity_that_each_adds": [0.05, 0.91, 0.56, 0.53], "other_optical_frequencies_cm-1": [32, 72, 110, 132, 137, 237, 281, 286, 341, 356, 372, 378], "highest_polar_longitudinal_frequency_cm-1": 415}, "measured": ["Measured on AlAs (zincblende, F-43m): electronic permittivity 8.18.", "Measured on AlAs (F-43m): electronic permittivity 8.16.", "Measured on AlAs (zinc-blende, F-43m): electronic permittivity 8.2.", "Measured on AlAs (zinc blende, F-43m): highest zone-centre phonon 363 cm⁻¹ (Raman).", "Measured on AlAs (F-43m): refractive index 3.2 (300 K).", "Measured on AlAs (zincblende, F-43m): refractive index 3.178 (300 K).", "Measured on AlAs (F-43m): static permittivity 10.06 (300 K).", "Measured on AlAs (zincblende, F-43m): static permittivity 10.1 (298 K).", "Measured on AlAs (zincblende, F-43m): static permittivity 10.1 (300 K).", "Measured on AlAs (F-43m): zone-centre LO phonon 402 cm⁻¹ (300 K).", "Measured on AlAs (F-43m): zone-centre LO phonon 50 meV, or 403 cm⁻¹ (298 K).", "Measured on AlAs (F-43m): zone-centre LO phonon 404 cm⁻¹ (298 K, approximate value, Raman scattering)."], "structure": {"cell": {"a": 6.894, "c": 4.034}, "sites": [["Al", "4f", 0.1722, 0.1722, 0], ["As", "4g", 0.1867, 0.8133, 0]], "relaxed_in": "r²SCAN", "starting_structure": "a calculated one from the Alexandria database"}, "ground_state": {"method": "r²SCAN", "program": "dft", "energy_above_hull_meV_per_atom": 73, "magnetic_order": "none"}, "notes_on_the_results": {"notes": ["The k-mesh may be coarse for the vibrations. It wasn't refined further, since a small error in their forces would change the static permittivity by under 4%.", "Of the 2.05 that the ions add to the mean permittivity, 0.91 comes from the vibration at 336 cm⁻¹ (kinetic energy 72% Al and 28% As), 0.56 from that at 359 cm⁻¹ (92% Al) and 0.53 from that at 378 cm⁻¹ (74% Al and 26% As). The polar vibrations' mean frequency, weighted by what each adds and taken over inverse squares, is 352 cm⁻¹. That leaves out those under 336 cm⁻¹, which together add only 0.05.", "The lowest optical vibration's kinetic energy is 78% As and 22% Al, and the highest one's 74% Al and 26% As.", "The structure's symmetry forbids piezoelectricity.", "The remaining notes are on the crystal's structure and ground state.", "The crystal lies 73 meV per atom above another structure of this formula, a measured one (COD 1540257) in space group F-43m."]}, "run_times": {"this_property": ["r²SCAN DFPT Γ-point phonons, permittivity and Born charges with their ground state (8 atoms, 72 k-points, further k-points of its own for the field's response): 22 s on 16 vCPUs (Intel Xeon)."]}}